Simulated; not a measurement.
{"formula": "ScAl7N8", "space_group": "Cm", "property": "a dopant's or impurity's charge states, levels and formation energy", "of": {"defect": "Gd on Sc's site"}, "series": ["Guests on Sc's site in ScAl7N8 (Cm)", "Gd on Sc's site in different crystals"], "results": {"r²SCAN": {"method": {"name": "r²SCAN supercell at one k-point, searched from several starting structures in PBEsol, corrected for its size, and set against HSE06's band edges, with the energies of the states that are stable or nearly so from a larger supercell of 128 atoms, with the 4f electrons of Gd held in the core, as many as Gd³⁺ has", "program": "VASP 6.6.1 for the supercells and the alignment of the band edges, and our DFT code for the host's permittivities, gap in HSE06 and competing phases, with our own scripts for the search, the relaxations and the size correction", "known_error": "As it's run here, against 16 measured levels of s and p elements on a site (12 in Si or Ge), this method was 0.09 eV off on average, or 7% of the gap (34% at worst), where guessing mid-gap is 31% off. That passed our mark. It gave no value for 2 more. The tests of the method as it's run here weren't blind: the calculation, and our rules for which values count, were refined after results on those cases had been seen, though nothing was fitted to them. Any level at which the 4f shell of Gd gains or loses an electron is missing, and so is any charge that needs one. Localised holes have come out as much as 0.8 eV too deep, which for Zn in Ga₂O₃ was 108% of the measured depth. Formation energies were checked only for 8 interstitial 3d metals in Si, and were 0.43 eV (16%) from measured ones on average, and mostly too low.", "formation_energies": "They are VASP's, all raised by 0.27 eV, which is our DFT code's difference from it on single points at a charge of 0, each with its own elements. That is because VASP's PAW files here are lighter."}, "values": {"host_band_gap_in_HSE06_eV": 5.35, "stable_charges": [1, 0], "transition_levels": [{"charges": "+1/0", "rests_on": "the carrier's orbital in the distorted cell without it, which avoids self-interaction", "above_valence_band_eV": 0.89, "below_conduction_band_eV": 4.46, "kind": "hole localised at the defect"}], "formation_energy_with_fermi_level_at_valence_band_top_eV": {"+1": 0.39, "0": 1.28, "-1": 6.84, "-2": 12.64}, "formation_energy_with_fermi_level_in_mid_gap_eV": 1.28, "growth_for_these_energies": {"favours_the_defect": "most", "chemical_potentials_from_elements_at_0_K_eV": {"Gd": -2.62, "Sc": -3.33}, "in_equilibrium_with": ["the phases into which the crystal would decompose, in its place", "solid GdN from the Materials Project", "solid ScN from the Materials Project"]}, "unpaired_electrons_outside_4f_shells": {"+1": 1, "0": 0}, "capture_of_a_carrier": {"charge_before": 1, "captures": "electron", "zero_phonon_line_eV": 4.46, "relaxation_energy_eV": 0.71, "mean_phonon_energy_meV": 69, "huang_rhys_factor": 10.3, "classical_barrier_to_nonradiative_capture_eV": 4.92, "emission_peak_if_radiative_eV": 3.75, "emission_width_at_300_K_eV": 0.56}}, "bader_charges": {"method": "Bader's partition of r²SCAN's density in our DFT code, on VASP's structures and spins, in units of e. They are usually much smaller than formal charges.", "by_the_cell's_charge": {"0": {"guest": 1.84, "atom_that_it_replaces": 1.87, "nearest_neighbours": [{"element": "N", "count": 4, "mean_charge": -2.33, "in_the_perfect_crystal": -2.34}]}}}, "second_code": {"method": "Our DFT code repeated the stable states in r²SCAN as single points on VASP's structures and spins, with its own PAW files and its own energies of the elements. It then searched each for a lower electronic state, with the spin free and the atoms held. The structures, the band edges, any change in a larger supercell and any hydrogen-like estimate are taken from the first calculation, so those aren't checked. For a localised carrier only the closed shell at its structure was repeated, since its energy is taken from that.", "levels_above_valence_band": {"(+1/0)": {"VASP_eV": 0.89, "dft_eV": 0.85, "difference_as_percent_of_the_gap": -0.7}}, "formation_energy_from_the_elements_in_mid_gap": {"VASP_eV": 1.73, "dft_eV": 2.0, "difference_as_percent": 15.5}, "search_by_charge": {"0": "It found no state more than 0.05 eV lower."}}}, "HSE06": {"method": {"name": "HSE06 supercell at one k-point, with the atoms relaxed from where r²SCAN left them after a search in PBEsol, and corrected for its size, with r²SCAN's changes of energy in a larger supercell of 128 atoms, with the 4f electrons of Gd held in the core, as many as Gd³⁺ has", "program": "Our DFT code, after the semilocal runs in VASP 6.6.1, with our own scripts for the search, the relaxations and the size correction", "known_error": "As it's run here, against 18 measured levels of s and p elements on a site (13 in Si or Ge), this method was 0.08 eV off on average, or 9% of the gap (36% at worst), and mostly too high, where guessing mid-gap is 32% off. That passed our mark. The tests of the method as it's run here weren't blind: the calculation, and our rules for which values count, were refined after results on those cases had been seen, though nothing was fitted to them. Any level at which the 4f shell of Gd gains or loses an electron is missing, and so is any charge that needs one. It usually binds a localised hole less deeply than the study in r²SCAN does."}, "values": {"host_band_gap_eV": 5.35, "stable_charges": [1, 0], "transition_levels": [{"charges": "+1/0", "above_valence_band_eV": 0.58, "below_conduction_band_eV": 4.76}], "capture_of_a_carrier": {"charge_before": 1, "captures": "electron", "zero_phonon_line_eV": 4.76, "relaxation_energy_eV": 0.78, "mean_phonon_energy_meV": 71, "huang_rhys_factor": 11.0, "classical_barrier_to_nonradiative_capture_eV": 5.13, "emission_peak_if_radiative_eV": 3.99, "emission_width_at_300_K_eV": 0.59}}, "second_code": {"method": "For a random sample, VASP repeated this study in HSE06 with its own PAW files, from the same structures of r²SCAN's, which it relaxed. It shares the host's gap, the step from the supercell's k-point to the valence-band top, the permittivity and r²SCAN's changes in a larger supercell. It tried only the spins that r²SCAN had, and made no search for a lower state."}}, "DD-RSH-CAM": {"method": {"name": "DD-RSH-CAM supercell at one k-point, with the atoms relaxed from where r²SCAN left them after a search in PBEsol, and corrected for its size, with r²SCAN's changes of energy in a larger supercell of 128 atoms, with the 4f electrons of Gd held in the core, as many as Gd³⁺ has", "program": "Our DFT code, after the semilocal runs in VASP 6.6.1, with our own scripts for the search, the relaxations and the size correction", "known_error": "As it's run here, against 16 measured levels of s and p elements on a site (13 in Si or Ge), this method was 0.10 eV off on average, or 10% of the gap (42% at worst), and mostly too high, where guessing mid-gap is 31% off. That passed our mark. It gave no value for 2 more. The tests of the method as it's run here weren't blind: the calculation, and our rules for which values count, were refined after results on those cases had been seen, though nothing was fitted to them. Any level at which the 4f shell of Gd gains or loses an electron is missing, and so is any charge that needs one. Localised holes have come out over 1 eV too deep, which for Li in MgO is over 150% of the measured depth."}, "values": {"host_band_gap_eV": 6.0, "stable_charges": [2, 1, 0], "transition_levels": [{"charges": "+2/+1", "above_valence_band_eV": 0.39, "below_conduction_band_eV": 5.61}, {"charges": "+1/0", "above_valence_band_eV": 1.16, "below_conduction_band_eV": 4.85}], "capture_of_a_carrier": {"charge_before": 1, "captures": "electron", "zero_phonon_line_eV": 4.85, "relaxation_energy_eV": 0.84, "mean_phonon_energy_meV": 71, "huang_rhys_factor": 11.9, "classical_barrier_to_nonradiative_capture_eV": 4.75, "emission_peak_if_radiative_eV": 4.0, "emission_width_at_300_K_eV": 0.61}}, "second_code": {"method": "For a random sample, VASP repeated this study in DD-RSH-CAM with its own PAW files, from the same structures of r²SCAN's, which it relaxed. It shares the host's gap, the step from the supercell's k-point to the valence-band top, the permittivity and r²SCAN's changes in a larger supercell. It tried only the spins that r²SCAN had, and made no search for a lower state."}}}, "formation_energy_from_the_elements_in_mid_gap": {"about": "The guest comes from its element at 0 K, and any atom that it replaces returns to its own, so no compound limits their chemical potentials. The Fermi level is in the middle of HSE06's gap, and each method has its own lowest charge there. The elements have r²SCAN's structures and magnetic orders in each method, but for weak moments and moves worth under 0.05 eV, and any change that r²SCAN found in a larger supercell is added in each. Unless it's noted otherwise, the r²SCAN and rev-vdW-DF2 values are VASP's, shifted by our DFT code's difference from it on single points in r²SCAN. The HSE06 value comes from the same code and supercells as its levels, with no dispersion forces. The rev-vdW-DF2 value comes from single points in VASP on r²SCAN's structures and spins, at each charge within 0.5 eV of the lowest in r²SCAN. HSE06's and rev-vdW-DF2's formation energies haven't been checked against measurements. HSE06's value rests on elemental Sc, and a hybrid is poorly suited to a metal with partly filled d bands. The shift of VASP's values is 0.27 eV upwards. The 4f electrons of Gd are held in the core, in the metal too, which may move all these values alike by some tenths of an eV.", "r²SCAN": {"program": "VASP, shifted towards our DFT code", "charge": 0, "energy_eV": 2.0}, "HSE06": {"program": "our DFT code", "charge": 0, "energy_eV": 2.12, "by_charge_with_fermi_level_at_valence_band_top_eV": {"+1": 1.54, "0": 2.12}}, "rev-vdW-DF2": {"program": "VASP, shifted towards our DFT code", "charge": 0, "energy_eV": 2.07}, "agreement": {"on_the_sign": "they agree", "spread_eV": 0.12, "spread_as_percent_of_the_mean_size": 6}}, "explaining_quantities": {"about": "These are for the first supercell, and the charges that came out stable, except those whose energy is only an estimate. Each functional relaxes from the last one's structure, and stops once it's predicted to gain under 8 meV more (16 in r²SCAN, after its first step), so distances may be a few hundredths of an Å off its own minimum, or still the last one's. One k-point can split bonds that should be equal, by as much as 6% for a soft centre in a narrow gap, and so a splitting of that size doesn't show a real distortion. A guest's move off its site may be false too. Orbitals are Kohn–Sham ones at the supercell's one k-point, which misses the band edges, and count from that functional's own valence-band top with no correction for the cell's charge, so they aren't transition levels. The nearest atoms needn't all be bonded.", "host_band_edges_on_r²SCAN's_structure_with_the_mean_potentials_aligned": {"r²SCAN": {"valence_band_top_eV": 0.0, "conduction_band_bottom_eV": 4.67}, "HSE06": {"valence_band_top_eV": -0.62, "conduction_band_bottom_eV": 4.72}}, "host_static_permittivity_in_r²SCAN_principal_values": [8.4, 8.5, 10.1], "r²SCAN": {"moments_and_shares": "within VASP's atomic spheres", "nearest_atoms_of_the_replaced_atom_Å": {"N": [2.03, 2.03, 2.04, 2.07]}, "by_charge": {"+1": {"nearest_atoms_Å": {"N": [2.15, 2.15, 2.19, 2.22]}, "guest_off_its_site_Å": 0.16, "largest_move_of_a_host_atom_Å": 0.32, "percent_of_the_trapped_carrier_on_the_guest": 25}, "0": {"no_atom_moved_in_this_functional": true, "nearest_atoms_Å": {"N": [2.17, 2.17, 2.17, 2.23]}, "guest_off_its_site_Å": 0.02, "largest_move_of_a_host_atom_Å": 0.16, "the_cell's_moment_μB": 0, "highest_filled_orbital": {"eV": 0.26, "percent_on_the_guest": 21}, "lowest_empty_orbital": {"eV": 5.27, "percent_on_the_guest": 11}}}}, "HSE06": {"moments_and_shares": "Hirshfeld's and Voronoi's, in our DFT code", "nearest_atoms_of_the_replaced_atom_Å": {"N": [2.02, 2.02, 2.03, 2.07]}, "by_charge": {"+1": {"nearest_atoms_Å": {"N": [2.15, 2.15, 2.22, 2.22]}, "guest_off_its_site_Å": 0.15, "largest_move_of_a_host_atom_Å": 0.33, "the_cell's_moment_μB": 1, "moment_on_the_guest_μB": 0.09, "highest_filled_orbital": {"eV": -0.04, "percent_on_the_guest": 3}, "lowest_empty_orbital": {"percent_on_the_guest": 9}}, "0": {"nearest_atoms_Å": {"N": [2.16, 2.17, 2.18, 2.23]}, "guest_off_its_site_Å": 0.02, "largest_move_of_a_host_atom_Å": 0.18, "the_cell's_moment_μB": 0, "highest_filled_orbital": {"eV": 0.18, "percent_on_the_guest": 6}, "lowest_empty_orbital": {"eV": 6.06, "percent_on_the_guest": 6}}}}, "DD-RSH-CAM": {"moments_and_shares": "Hirshfeld's and Voronoi's, in our DFT code", "nearest_atoms_of_the_replaced_atom_Å": {"N": [2.02, 2.02, 2.03, 2.07]}, "by_charge": {"+2": {"nearest_atoms_Å": {"N": [2.13, 2.21, 2.21, 2.22]}, "guest_off_its_site_Å": 0.14, "largest_move_of_a_host_atom_Å": 0.27, "the_cell's_moment_μB": 2, "moment_on_the_guest_μB": 0.18, "highest_filled_orbital": {"eV": -0.13, "percent_on_the_guest": 1}, "lowest_empty_orbital": {"eV": 2.23, "percent_on_the_guest": 10}}, "+1": {"nearest_atoms_Å": {"N": [2.16, 2.16, 2.22, 2.23]}, "guest_off_its_site_Å": 0.14, "largest_move_of_a_host_atom_Å": 0.34, "the_cell's_moment_μB": 1, "moment_on_the_guest_μB": 0.09, "highest_filled_orbital": {"eV": -0.06, "percent_on_the_guest": 3}, "lowest_empty_orbital": {"eV": 2.75, "percent_on_the_guest": 10}}, "0": {"nearest_atoms_Å": {"N": [2.17, 2.18, 2.19, 2.24]}, "guest_off_its_site_Å": 0.02, "largest_move_of_a_host_atom_Å": 0.18, "the_cell's_moment_μB": 0, "highest_filled_orbital": {"eV": 0.15, "percent_on_the_guest": 6}, "lowest_empty_orbital": {"eV": 6.88, "percent_on_the_guest": 4}}}}}, "structure": {"host": {"relaxed_in": "r²SCAN", "relaxed_by": "our DFT code", "cell": {"a": 10.037, "b": 6.322, "c": 7.426, "beta": 132.42}, "sites": [["Sc", "2a", 0, 0, 0], ["Al", "2a", 0.0914, 0, 0.6677], ["Al", "2a", 0.5068, 0, 0.0055], ["Al", "2a", 0.5827, 0, 0.6645], ["Al", "4b", 0.2545, 0.253, 0.5017], ["Al", "4b", 0.3413, 0.2476, 0.1728], ["N", "2a", 0.2063, 0, 1.0004], ["N", "2a", 0.2828, 0, 0.6684], ["N", "2a", 0.7005, 0, 0.0034], ["N", "2a", 0.7621, 0, 0.6476], ["N", "4b", 0.0329, 0.2643, 0.1804], ["N", "4b", 0.4455, 0.2523, 0.5034]], "starting_structure": "an ordered model of a disordered alloy, made by putting other elements into a structure from the Materials Project or the Crystallography Open Database and relaxing it with the learned potential PET-OMat"}, "defect_in_r²SCAN": {"supercell_vectors_Å": [[-5.012, 6.322, 5.48], [5.012, 6.322, -5.48], [-5.026, 6.322, -5.484]], "the_16_nearest_atoms_from_the_guest_by_charge_Å": {"+1": [["N", -0.54, 1.72, 1.18], ["N", -0.54, -1.72, 1.18], ["N", -0.67, 0.0, -2.09], ["N", 2.22, 0.0, 0.14], ["N", -2.91, 0.0, 0.15], ["Al", -2.42, 1.62, 1.12], ["Al", -2.42, -1.62, 1.12], ["Al", 0.13, 1.64, -2.66], ["Al", -2.59, 0.0, -1.75], ["Al", 0.13, -1.65, -2.66], ["Al", 2.7, 0.0, -1.68], ["Al", 0.1, 3.18, 0.19], ["Al", 0.1, -3.18, 0.19], ["Al", 2.65, 1.56, 1.1], ["Al", 2.65, -1.57, 1.1], ["Al", 0.11, 1.6, 2.91]], "0": [["N", -0.64, 1.77, 1.07], ["N", -0.64, -1.78, 1.07], ["N", -0.69, 0.0, -2.06], ["N", 2.23, 0.0, 0.02], ["N", -3.01, 0.0, 0.03], ["Al", -2.49, -1.62, 0.98], ["Al", -2.49, 1.62, 0.98], ["Al", -2.55, 0.0, -1.86], ["Al", 0.02, 1.56, -2.75], ["Al", 0.02, -1.57, -2.76], ["Al", 0.02, 3.19, 0.06], ["Al", 0.02, -3.19, 0.06], ["Al", 2.6, 1.57, 0.97], ["Al", 2.6, -1.58, 0.97], ["Al", 2.63, 0.0, -1.82], ["Al", 0.03, 1.62, 2.79]]}}}, "notes": {"on all the methods": ["Charges from +2 to −2 were calculated, in a supercell of 64 atoms whose images lie 9.8 Å apart. There, at one mean-value k-point, away from Γ, VASP relaxed 43 defect structures with PBEsol, and then, with r²SCAN, the best at each charge that the defect held. A relaxation stops, often at its first step in the second functional, once it is predicted to gain under 4 meV more in the first or 8 meV in the second (16 after its first step), and that gain is counted. One that runs out of steps may have up to 50 meV left. The size correction (after Kumagai and Oba) uses a static permittivity of 8.4 to 10.1 by axis. Of the structures in PBEsol, 20 began from random distortions, at charges of +1, 0 and −1. Where PBEsol left other forms near the best there, the lowest few were relaxed in r²SCAN too. That stage found no clearly lower state that is counted. Afterwards the best structure was relaxed again in r²SCAN with another net moment: 2 μB at +2. Such starting structures were picked by the spins that a hybrid or a second code had found in a first pass, by close d orbitals, or by the next charge's new spin. That gave a lower state, in the first supercell by 0.11 eV at +2 (from 0 to 2 μB).", "The 4f electrons of Gd are held in the core, so any band edge, level or trapping that they would bring is left out.", "An electron that might trap itself beside it wasn't sought.", "Only the nearest neighbours are listed, so longer bonds may be left out.", "Every value leaves out spin–orbit coupling, which in r²SCAN hardly changes the host's gap.", "The host was relaxed with its symmetry kept. On a coarser k-mesh that both codes took, VASP's gap with the supercell's PAW files differs from our DFT code's in HSE06 by −0.011 eV (−0.2%), and in DD-RSH-CAM by −0.051 eV (−0.8%). The conduction-band bottom is set by our DFT code's gap, so depths below it from VASP's cells would change by as much against VASP's own.", "DD-RSH-CAM's share of exact exchange comes from the electronic permittivity in r²SCAN, and wasn't made self-consistent. Fitted to the screening in the random-phase approximation on r²SCAN's bands, its inverse range is 1.42 Å⁻¹.", "The search can still miss a lower structure. In 91 settled defects of a random sample, twelve further random starting structures at each charge that they held lowered the least energy at some Fermi level by over 0.1 eV in 11, in r²SCAN's first supercell. The median of those falls was 0.4 eV (17% of the gap), and the largest 1.9 eV. Counting unstable charges too, 27 of 424 states fell by over 0.1 eV. This record's values include no such further random structures.", "To scale any error here, 0.1 eV is 1.9% of this crystal's gap in HSE06. The tests and other runs of ours that the methods' notes cite mostly used earlier builds of the programs."], "on r²SCAN": ["Aligned by the mean electrostatic potential, HSE06's valence-band top lies 0.62 eV below r²SCAN's, and its conduction-band bottom 0.05 eV above r²SCAN's, whose gap is 4.67 eV with the supercell's settings. Unless it is said below, a deep level stays put while those edges move, so its depth changes by that edge's shift.", "With r²SCAN, VASP also relaxed the states that are stable or nearly so in a larger supercell, of 128 atoms whose images lie 11.9 Å apart, and corrected them likewise. That changed their energies by +0.03 eV at +1, 0.00 eV at +1 with the hole trapped, +0.02 eV at 0 and +0.10 eV at −1. The results include those changes, while the structures and the relaxation that follows a capture are the first cell's. Any other charge takes the change of the nearest one that was repeated without a trapped carrier. Counting from the valence-band top, the first cell alone gave (+1/0) at 0.87 eV.", "At the level (+1/0) the hole is localised on and around one N (one with 3 Al and 1 Gd neighbours). Its energy is taken from the orbital that it empties, in the distorted cell with that orbital filled, since r²SCAN would spread it out, and moves with the valence-band top from r²SCAN to HSE06. No negative state was found to be stable in the gap (though the crossing (0/−1) lies only 0.21 eV inside the conduction band).", "At a charge of 0, it has 4 N at 2.17 to 2.23 Å, where Sc had 4 N at 2.02 to 2.07 Å. At a charge of +1 the defect has the localised hole. 45% of its orbital is on one N, with 25% on one Gd and 12% in all on two more N nearby. The first N's 3 bonds to Al, of 1.86 Å, lengthen by between 0.06 and 0.09 Å, and its bond to Gd, of 2.17 Å, lengthens by 0.02 Å.", "These energies put the crystal 84 meV per atom above its competing phases of other formulas, so it is taken as level with them, which narrows the chemical potentials' range or fixes them.", "At a charge of +1 the defect can capture an electron from the conduction-band bottom, which frees 4.46 eV. The atoms then move, by 2.1 amu^½ Å in mass-weighted distance, and give 0.71 eV to phonons, so the emission peaks at 3.75 eV. Of that relaxation, 0.21 eV is the correction for the cell's size, mostly for the ions' polarisation beyond it. The motion and its forces are only those within the cell. By the forces that set off that motion, the phonons' mean energy is 69 meV, and so the Huang–Rhys factor is 10. That makes the band 0.52 eV wide at half its height in the cold, and 0.56 eV at 300 K. The two states' parabolas cross 4.9 eV up, which is the classical barrier to capture without light. Any error in HSE06's gap passes into these energies. Stiff modes rule the phonons' mean energy, so the Huang–Rhys factor is a lower bound. This isn't the light of a transition within Gd's own d or f shells, which wasn't calculated. In our tests of an earlier version of this method in GaN, emission peaks were 0.15 to 0.9 eV too low, or 4 to 26% of its gap.", "By this method a hole also traps itself in the perfect crystal, by 0.40 eV, so no more than the rest of its depth binds it to the defect.", "These numbers aren't settled, and are only for information.", "N₂ is taken as no richer than at 1000 K and 1 bar, and all else is at 0 K. No growth is in equilibrium with so unstable a crystal. ", "HSE06 often makes so wide a gap too narrow, by a few tenths of an eV or, in the widest, by over 2 eV, so levels may lie further from one edge or both than is given, and one just inside the true gap may be missed. The edges' error also passes into the formation energies of charged states, and of those with a shallow or localised carrier.", "The chemical potentials rest on energies at 0 K in r²SCAN, by our DFT code, of the elements, the host and any competing phases, each relaxed within its symmetry and searched for lower magnetic states in small cells. Those phases were picked from lists of known and predicted crystals by earlier calculations and learned potentials' estimates, so one may have been missed. Unmeasured cells that seem to be only the host with a little of the guest weren't counted.", "The formation energy depends only on the difference between the two chemical potentials, and other pairs may give the same.", "In our DFT code's runs too the 4f electrons of Gd were held in the core, which can put a potential that is counted from the metal some tenths of an eV off."], "on HSE06": ["Our DFT code then relaxed the perfect cell and seven of the defect's structures in HSE06, on the same lattice. The perfect cell's atoms moved by up to 0.01 Å, which gained 0.01 eV, and the defect's structures were given the same moves beforehand. The valence-band top and the gap of 5.35 eV are HSE06's by our DFT code for the crystal's own cell, whose atoms were relaxed likewise, but on a k-mesh and with its symmetry kept. That hardly changed the gap.", "At each structure's end our DFT code searched for a lower electronic state, with the net spin free. The atoms were held in that search, so it can miss a state that is lower only once they have moved. For the states that count it found none more than 0.03 eV lower.", "With r²SCAN, VASP also relaxed the states that are stable or nearly so in a larger supercell, of 128 atoms whose images lie 11.9 Å apart, and corrected them likewise. That changed their energies by 0.00 eV at +1, +0.02 eV at 0 and +0.10 eV at −1. HSE06 wasn't run in that cell, and its energies at those charges are given the same changes. Any other charge takes the change of the nearest one that was repeated without a trapped carrier. Where its own hole is spread and not trapped, that state takes the change of the one without it.", "As the Fermi level rises through the gap, the defect's charge goes from +1 to 0. (+1/0) lies 0.58 eV above the valence-band top and 4.76 eV below the conduction-band bottom. No negative state was found to be stable in the gap (though the crossing (0/−1) lies only 0.19 eV inside the conduction band).", "Counting from the valence-band top, the study from r²SCAN's energies, in the same gap, has (+1/0) at 0.89 eV. That study's energy at a charge of +1 isn't plain r²SCAN's, whose self-interaction tends to spread a carrier. The trapped hole's energy is taken from its orbital, as calculated in the same structure without that carrier.", "At a charge of 0, it has 4 N at 2.16 to 2.23 Å, where Sc had 4 N at 2.02 to 2.06 Å. At a charge of +1, with one unpaired electron and 58% of the atoms' spin on one N, it has 4 N at 2.15 to 2.22 Å, where Sc had 4 N at 2.02 to 2.06 Å.", "The defect's own relaxation in HSE06 gained 0.09 eV at +2, 0.04 eV at +1, 0.00 eV at 0, 0.01 eV at −1 and 0.02 eV at −2. With self-interaction taken out, the study in r²SCAN traps a hole 0.89 eV from the valence-band top, at a charge of +1. Methods can differ by half an eV or more on such a carrier, even on one structure.", "At a charge of +1 the defect can capture an electron from the conduction-band bottom, which frees 4.76 eV. The atoms then move, by 2.2 amu^½ Å in mass-weighted distance, and give 0.78 eV to phonons, so the emission peaks at 3.99 eV. Of that relaxation, 0.21 eV is the correction for the cell's size, mostly for the ions' polarisation beyond it. The motion and its forces are only those within the cell. By the forces that set off that motion, the phonons' mean energy is 71 meV, and so the Huang–Rhys factor is 11. That makes the band 0.55 eV wide at half its height in the cold, and 0.59 eV at 300 K. The two states' parabolas cross 5.1 eV up, which is the classical barrier to capture without light. Any error in HSE06's gap passes into these energies. Stiff modes rule the phonons' mean energy, so the Huang–Rhys factor is a lower bound. This isn't the light of a transition within Gd's own d or f shells, which wasn't calculated. This hybrid's light, as it's calculated here, wasn't checked against measurement.", "HSE06 often makes so wide a gap too narrow, by a few tenths of an eV or, in the widest, by over 2 eV, so levels may lie further from one edge or both than is given, and one just inside the true gap may be missed.", "The search can miss holes that are trapped on separate anions, and the hybrid was given a further start for them only where its notes say so, on one choice of atoms. So a state with several holes may lie lower than any here, by some tenths of an eV or more, which would move or add levels on the valence band's side."], "on DD-RSH-CAM": ["Our DFT code then relaxed the perfect cell and seven of the defect's structures in DD-RSH-CAM, on the same lattice. The perfect cell's atoms moved by up to 0.01 Å, which gained 0.01 eV, and the defect's structures were given the same moves beforehand. The valence-band top and the gap of 6.00 eV are DD-RSH-CAM's by our DFT code for the crystal's own cell, whose atoms were relaxed likewise, but on a k-mesh and with its symmetry kept. That hardly changed the gap. DD-RSH-CAM's share of exact exchange falls from 100% at short range to 22% at long range, which is the inverse of the crystal's electronic permittivity, and is half way between at 0.3 Å.", "At each structure's end our DFT code searched for a lower electronic state, with the net spin free. The atoms were held in that search, so it can miss a state that is lower only once they have moved. For the states that count it found none more than 0.03 eV lower.", "With r²SCAN, VASP also relaxed the states that are stable or nearly so in a larger supercell, of 128 atoms whose images lie 11.9 Å apart, and corrected them likewise. That changed their energies by 0.00 eV at +1, +0.02 eV at 0 and +0.10 eV at −1. DD-RSH-CAM wasn't run in that cell, and its energies at those charges are given the same changes. Any other charge takes the change of the nearest one that was repeated without a trapped carrier. Where its own hole is spread and not trapped, that state takes the change of the one without it.", "As the Fermi level rises through the gap, the defect's charge goes from +2 to +1, then 0. (+2/+1) lies 0.39 eV above the valence-band top and 5.61 eV below the conduction-band bottom. (+1/0) lies 1.16 eV above the valence-band top and 4.85 eV below the conduction-band bottom. No negative state was found to be stable in the gap (though the crossing (0/−1) lies only 0.10 eV inside the conduction band).", "Counting from the valence-band top, the study from r²SCAN's energies, in HSE06's gap of 5.3 eV, has (+1/0) at 0.89 eV. That puts (+1/0) 4.46 eV below HSE06's conduction-band bottom. That study's energy at a charge of +1 isn't plain r²SCAN's, whose self-interaction tends to spread a carrier. The trapped hole's energy is taken from its orbital, as calculated in the same structure without that carrier.", "At a charge of 0, it has 4 N at 2.17 to 2.24 Å, where Sc had 4 N at 2.02 to 2.06 Å. At a charge of +1, with one unpaired electron and 64% of the atoms' spin on one N, it has 4 N at 2.16 to 2.23 Å, where Sc had 4 N at 2.02 to 2.06 Å. At a charge of +2, with two unpaired electrons and 63% of the atoms' spin on two N, it has 4 N at 2.13 to 2.22 Å, where Sc had 4 N at 2.02 to 2.06 Å.", "The defect's own relaxation in DD-RSH-CAM gained 0.15 eV at +2, 0.07 eV at +1, 0.01 eV at 0, 0.02 eV at −1 and 0.03 eV at −2. With self-interaction taken out, the study in r²SCAN traps a hole 0.89 eV from the valence-band top, at a charge of +1. Methods can differ by half an eV or more on such a carrier, even on one structure.", "At a charge of +1 the defect can capture an electron from the conduction-band bottom, which frees 4.85 eV. The atoms then move, by 2.2 amu^½ Å in mass-weighted distance, and give 0.84 eV to phonons, so the emission peaks at 4.00 eV. Of that relaxation, 0.22 eV is the correction for the cell's size, mostly for the ions' polarisation beyond it. The motion and its forces are only those within the cell. By the forces that set off that motion, the phonons' mean energy is 71 meV, and so the Huang–Rhys factor is 12. That makes the band 0.58 eV wide at half its height in the cold, and 0.61 eV at 300 K. The two states' parabolas cross 4.7 eV up, which is the classical barrier to capture without light. Any error in DD-RSH-CAM's gap passes into these energies. Stiff modes rule the phonons' mean energy, so the Huang–Rhys factor is a lower bound. This isn't the light of a transition within Gd's own d or f shells, which wasn't calculated. This hybrid's light, as it's calculated here, wasn't checked against measurement.", "In the study in r²SCAN, the last hole at a charge of +2 is bound hardly more deeply, if at all, than one that traps itself in the perfect crystal, which gains 0.40 eV with its self-interaction avoided. So it may belong or pass to the host, and that charge may not be stable.", "The search can miss holes that are trapped on separate anions, and the hybrid was given a further start for them only where its notes say so, on one choice of atoms. So a state with several holes may lie lower than any here, by some tenths of an eV or more, which would move or add levels on the valence band's side."]}, "run_times": ["HSE06 single point, with a search for lower states, in our DFT code, 2 runs (64 atoms): 104 to 113 s each on 8 vCPUs (AMD EPYC).", "HSE06 relaxation, with a search for lower states, in our DFT code, 8 runs (64 atoms): 65 to 568 s each on 8 vCPUs (AMD EPYC, Intel Xeon).", "HSE06 band edges of the host in our DFT code (16 atoms): 15 s on 16 vCPUs (AMD EPYC).", "HSE06 relaxation of the host's own cell in our DFT code (16 atoms): 73 s on 8 vCPUs (Intel Xeon).", "HSE06 band edges of the host in our DFT code (16 atoms): 43 s on 8 vCPUs (AMD EPYC).", "DD-RSH-CAM single point, with a search for lower states, in our DFT code, 2 runs (64 atoms): 157 to 198 s each on 8 vCPUs (AMD EPYC, Intel Xeon).", "DD-RSH-CAM relaxation, with a search for lower states, in our DFT code, 8 runs (64 atoms): 95 to 1,948 s each on 8 vCPUs (AMD EPYC, Intel Xeon).", "DD-RSH-CAM band edges of the host in our DFT code (16 atoms): 23 s on 16 vCPUs (AMD EPYC).", "DD-RSH-CAM relaxation of the host's own cell in our DFT code (16 atoms): 127 s on 8 vCPUs (Intel Xeon).", "DD-RSH-CAM band edges of the host in our DFT code (16 atoms): 192 s on 8 vCPUs (Intel Xeon).", "HSE06 single point of a reference in our DFT code, 2 runs (2 atoms): 32 to 35 s each on 8 vCPUs (AMD EPYC).", "r²SCAN single point, with a search for lower states, in our DFT code, 3 runs (64 atoms): 20 to 49 s each on 8 vCPUs (AMD EPYC, Intel Xeon).", "r²SCAN single point of a reference in our DFT code, 2 runs (2 atoms): 4 to 8 s each on 8 vCPUs (AMD EPYC)."]}